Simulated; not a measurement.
{"formula": "RbCeZn2Br8", "space_group": "R-3", "property": "refractive index and optical absorption", "method": {"name": "r²SCAN+U by independent particles, moved to HSE06's gap, without excitons, local fields, phonons or spin–orbit coupling", "program": "dft", "known_error": "We have no test on magnets, and in our tests on 54 other crystals with direct gaps over 1.2 eV, it missed the refractive index measured below the gap by 3% on average."}, "notes": ["In a magnet one shift for all transitions is crude, and those within an ion's own shell, which colour many such crystals, are missing. r²SCAN+U misplaces the f levels of Ce, so the transitions from or to them are unreliable.", "Spin–orbit coupling, which is left out, splits a partly filled f shell, and may change the gap and this spectrum markedly.", "The onsets share the error of HSE06's gap. We have no test on such magnets, and in our tests on 44 magnetic insulators of 3d metals HSE06 missed the measured gap by 0.7 eV on average.", "Coordinates of k are in the reciprocal axes of the conventional cell.", "The remaining notes are on the crystal's structure and ground state.", "In our tests on UO₂, CeO₂ and CeF₃, the gap in r²SCAN+U was about 1 to 3 eV too narrow (against the measured gaps in Chen and Kaltsoyannis, J. Phys. Chem. C 126, 11426, 2022; Lukens et al., Chemical Science, 2023; and Itoh et al., Journal of Luminescence, 2009).", "r²SCAN+U can choose the wrong magnetic order, or give one to a crystal that really has none."], "caution": "Some of these results are doubtful; see the notes after them.", "structure": {"cell": {"a": 6.86, "c": 29.91}, "sites": [["Rb", "3a", 0, 0, 0], ["Ce", "3b", 0, 0, 0.5], ["Zn", "6c", 0, 0, 0.2537], ["Br", "6c", 0, 0, 0.3314], ["Br", "18f", 0.0094, 0.3256, 0.8908]], "relaxed_in": "r²SCAN+U (U = 1 eV on Ce)", "starting_structure": "a calculated one from the Alexandria database"}, "values": {"refractive_index_at_long_wavelengths": 1.74, "electronic_permittivity": 3.03, "refractive_index_at_589_nm": 1.77, "refractive_index_at_589_nm_by_polarisation": {"across c": 1.76, "along c": 1.78}, "birefringence_at_long_wavelengths": 0.015, "birefringence_at_589_nm": 0.017, "abbe_number": 39, "onset_of_direct_absorption_at_1_per_μm_eV": 5.06, "onset_above_band_gap_eV": 0.9, "onset_of_direct_absorption_at_10_per_μm_eV": 5.98, "direct_absorption_at_589_nm_per_μm": 0, "efficiency_of_an_ideal_solar_cell_0.5_μm_thick_by_direct_absorption_percent": 0.0}, "ground_state": {"method": "r²SCAN+U", "program": "dft", "energy_above_hull_meV_per_atom": 46, "magnetic_order": "ferromagnetic", "kind_of_order_is_decided_in_this_method": false}, "notes_on_the_results": {"notes": ["Every transition is moved up by 2.05 eV, which makes the least direct gap 4.18 eV, as in HSE06. That is also its band gap, to within 0.02 eV.", "The transition across r²SCAN+U's least direct gap, at the zone-boundary point k = (0.5, 0, 0.5), is forbidden or nearly so: its Kane energy 2|p|²/m is under 0.01 eV. The first transition at that point whose mean Kane energy is 1 eV or more lies 2.78 eV higher.", "Direct absorption that is under 1 per μm, but can still matter in a thick piece, begins at the least direct gap of 4.18 eV.", "Some polarisation reaches 1 per μm at 4.49 eV, but from 4.82 to 5.06 eV none does, and only at 5.06 eV do they all. By axis, it is first reached at 5.06 eV across c and 4.49 eV along c. In between, the strongest absorption falls back to 0.11 per μm, at 4.94 eV.", "Up to 11 eV, the mean ε₂, smoothed by 0.1 eV, has peaks of 3.6 at 8.5 eV and 4.7 at 10.3 eV.", "A weaker band lies below the main absorption, and the onset at 1 per μm may be either's.", "The remaining notes are on the crystal's structure and ground state.", "The magnetic order is undecided, since the lowest states are too close to rank with confidence."]}, "run_times": {"this_property": ["HSE06 single point with band energies (12 atoms, 25 k-points, bands at 3 k-points, spin-polarised): 4.7 min on 16 vCPUs (AMD EPYC).", "r²SCAN+U single point with independent-particle optics, 2 runs (12 atoms, 128 k-points, spin-polarised): 61 s (1 k-point for the optics, 37 empty bands) and 2.8 min (82 empty bands, k·p interpolation between the k-points) on 16 vCPUs.", "Together these used 2.3 vCPU-hours."]}}